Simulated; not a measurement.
{"formula": "RbCr3S5", "space_group": "C2/m", "property": "refractive index and optical absorption", "method": {"name": "r²SCAN by independent particles, moved to HSE06's gap, without excitons, local fields, phonons or spin–orbit coupling", "program": "dft", "known_error": "We have no test on magnets, and in our tests on 54 other crystals with direct gaps over 1.2 eV, it missed the refractive index measured below the gap by 3% on average."}, "notes": ["In a magnet one shift for all transitions is crude, and those within an ion's own shell, which colour many such crystals, are missing. Its magnetic order, with its orbitals, has less symmetry than the given structure, and so adds to any difference between polarisations. Domains, or warmth, would average that part out.", "HSE06 can open a false gap in a magnetic chalcogenide, pnictide or intermetallic compound of V, Cr, Fe, Co or Ni that is really a metal, or make a real gap far too wide: in one of our tests three times the measured one.", "The onsets share the error of HSE06's gap. In our tests on 44 magnetic insulators of 3d metals, HSE06 missed the measured gap, mostly an edge of absorption, by 0.7 eV on average, and was usually too wide.", "The remaining notes are on the crystal's structure and ground state.", "r²SCAN can choose the wrong magnetic order, or give one to a crystal that really has none."], "caution": "The crystal's structure or ground state is in some doubt; see the notes after the results.", "values": {"refractive_index_at_long_wavelengths": 2.71, "electronic_permittivity": 7.36, "refractive_index_at_589_nm": 3.05, "refractive_index_at_589_nm_by_polarisation": {"at 7° from a": 2.94, "nearly perpendicular to the ab plane": 3.03, "along b": 3.17}, "birefringence_at_long_wavelengths": 0.158, "birefringence_at_589_nm": 0.234, "abbe_number": null, "onset_of_direct_absorption_at_1_per_μm_eV": 2.56, "onset_above_band_gap_eV": 0.45, "onset_of_direct_absorption_at_10_per_μm_eV": 2.71, "direct_absorption_at_589_nm_per_μm": 0, "efficiency_of_an_ideal_solar_cell_0.5_μm_thick_by_direct_absorption_percent": 9.8}, "structure": {"cell": {"a": 19.538, "b": 3.533, "c": 12.197, "beta": 123.03}, "sites": [["Rb", "4i", 0.246, 0, 0.3332], ["Cr", "2a", 0, 0, 0], ["Cr", "2c", 0, 0, 0.5], ["Cr", "4i", 0.3363, 0, 0.1112], ["Cr", "4i", 0.486, 0, 0.731], ["S", "4i", 0.0755, 0, 0.8936], ["S", "4i", 0.0912, 0, 0.4175], ["S", "4i", 0.2427, 0, 0.8836], ["S", "4i", 0.4207, 0, 0.8476], ["S", "4i", 0.425, 0, 0.3494]], "relaxed_in": "r²SCAN", "starting_structure": "a calculated one from the Materials Project"}, "ground_state": {"method": "r²SCAN", "program": "dft", "energy_above_hull_meV_per_atom": 0, "magnetic_order": "antiferromagnetic", "kind_of_order_is_decided_in_this_method": false}, "notes_on_the_results": {"notes": ["Every transition is moved up by 0.97 eV, which makes the least direct gap 2.39 eV, as in HSE06. The band gap in HSE06 is 2.11 eV, and without phonons nothing is absorbed between the two.", "The transition across r²SCAN's least direct gap is forbidden or nearly so: its Kane energy 2|p|²/m is under 0.01 eV. The first transition at that point whose mean Kane energy is 1 eV or more lies 1.51 eV higher.", "The polarisations' onsets lie close together: their spread, from where one reaches 1 per μm to where all do, is 0.04 eV.", "Up to 9 eV, the mean ε₂, smoothed, has peaks of 8.0 at 3.8 eV and 8.7 at 5.3 eV.", "The mean index rises by 0.5309 from 656 to 486 nm, for an Abbe number of 3.9, which doesn't count, since the crystal absorbs at or near those wavelengths.", "Sunlight (AM1.5G) offers 12.2 mA/cm² above the band gap of 2.11 eV, of which a film 500 nm thick on a mirror, with no reflection at its front, absorbs 5.9 by direct transitions. With only the radiative loss of a perfect absorber with that gap, a film's efficiency would be 9.8%.", "The remaining notes are on the crystal's structure and ground state.", "The magnetic order is undecided, since the lowest states are too close to rank with confidence.", "In its magnetic order, a distortion shifts atoms by up to 0.03 Å, which is averaged out in the structure that is given.", "Without a U, the gap in r²SCAN of a compound with moments on an open d shell can be several times too narrow."]}, "run_times": {"this_property": ["HSE06 single point with band energies (36 atoms, 12 k-points, bands at 7 k-points, spin-polarised): 2.3 min on 32 vCPUs (AMD EPYC).", "r²SCAN single point with independent-particle optics, 2 runs (36 atoms, 90 k-points, spin-polarised): 4.9 min (1 k-point for the optics, 110 empty bands) and 49 min (196 empty bands) on 16 vCPUs (AMD EPYC).", "Together these used 16 vCPU-hours."]}}